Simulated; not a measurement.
{"formula": "Ca3Sn2", "space_group": "P4/mbm", "property": "Bader charges", "method": {"name": "r²SCAN, with Bader's analysis of the density", "program": "our DFT code", "known_error": "In our tests on over 100 crystals, our DFT code's and VASP's mean charges of an element differed by 0.01 e in the median, and by about 0.3 e at most, in perchlorates, where our DFT code's match a calculation with all the electrons."}, "notes": ["Sites are numbered by element in the order of the structure's list, and are given only where an element's atoms differ by 0.05 e or more.", "A Bader charge is not an oxidation state: in a salt it's usually smaller, and in an alloy it also counts how the atoms share the space.", "Our own script averages the atoms' charges, and gives any maximum of the density on a bond between two like atoms of a non-metal or metalloid to those atoms.", "Electrons between the atoms, as in an electride, count as an atom's unless the density has a maximum there.", "The values leave out spin–orbit coupling."], "caution": "The crystal's structure or ground state is in some doubt; see the notes after the results.", "structure": {"cell": {"a": 8.282, "c": 4.592}, "sites": [["Ca", "2a", 0, 0, 0], ["Ca", "4h", 0.1698, 0.6698, 0.5], ["Sn", "4g", 0.3757, 0.8757, 0]], "relaxed_in": "r²SCAN", "starting_structure": "a calculated one from the Alexandria database"}, "values": {"mean_charges_e": {"Ca": 1.28, "Sn": -1.91}, "charges_of_unlike_sites_e": {"Ca1": 1.14, "Ca2": 1.34}, "mean_basin_volumes_Å3": {"Ca": 18.1, "Sn": 51.6}}, "ground_state": {"method": "r²SCAN", "program": "our DFT code", "energy_above_hull_meV_per_atom": 59, "magnetic_order": "ferromagnetic", "kind_of_order_is_decided_in_this_method": false}, "notes_on_the_results": {"notes": ["The remaining notes are on the crystal's structure and ground state.", "Another structure of this formula, one built by analogy with a form of Ba₃Sn₂, in space group P4_32_12, lies 29 meV per atom below the crystal.", "DFT often gives a metal weak moments that the real one lacks, so this one's may not be real."]}, "run_times": {"this_property": ["Our DFT code, r²SCAN single point with Bader charges (10 atoms, 300 k-points, spin-polarised): 31 s on 16 vCPUs (Intel Xeon)."]}}